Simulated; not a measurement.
{"formula": "PbPdIO6", "space_group": "C2", "property": "effective masses", "method": {"name": "r²SCAN without spin–orbit coupling or phonons, as the bare bands' conductivity masses, averaged over each edge's carriers at 300 K", "program": "The DFT code and BoltzTraP2 26.3.1", "known_error": "We have no test on magnets or on bands as narrow as its holes', whose masses depend strongly on the functional, and whose real carriers often hop as small polarons."}, "notes": ["A carrier's mass is the harmonic mean over directions.", "The distance to the next band is the least at one k-point, among the states within 0.1 eV of the edge.", "The masses are averaged over magnetic domains.", "Spin–orbit coupling on its heavy atoms can change the masses markedly.", "The moments are held in their order, which a real crystal may have lost at 300 K. Another order, even of nearly the same energy, can halve or double a heavy mass.", "The remaining notes are on the crystal's structure and ground state.", "r²SCAN can choose the wrong magnetic order, or give one to a crystal that really has none."], "caution": "Some of these results are doubtful; see the notes after them.", "structure": {"cell": {"a": 5.407, "b": 9.047, "c": 5.339, "beta": 91.32}, "sites": [["Pb", "2a", 0, 0, 0], ["Pd", "2b", 0, 0.6672, 0.5], ["I", "2b", 0, 0.3328, 0.5], ["O", "4c", 0.1262, 0.4941, 0.7009], ["O", "4c", 0.1543, 0.198, 0.7168], ["O", "4c", 0.2037, 0.8248, 0.6902]], "relaxed_in": "r²SCAN", "starting_structure": "a calculated one from the Alexandria database"}, "values": {"electron_mass_mₑ": 2.2, "electron_masses_by_direction_mₑ": {"at 13° from the normal to the bc plane": 1.3, "along b": 2.2, "at 13° from c": 7.3}, "electron_density_of_states_mass_mₑ": 3.1, "effective_density_of_conduction_states_at_300_K_per_cm3": 1.4e+20, "distance_to_the_next_conduction_band_of_its_spin_eV": 0.29, "hole_mass_mₑ": 3.1, "hole_masses_by_direction_mₑ": {"at 9° from [10−1]": 1.9, "along b": 3.8, "at 10° from [101]": 5.4}, "hole_density_of_states_mass_mₑ": 2.9, "effective_density_of_valence_states_at_300_K_per_cm3": 1.2e+20, "distance_to_the_next_valence_band_of_its_spin_eV": 0.9}, "ground_state": {"method": "r²SCAN", "program": "dft", "energy_above_hull_meV_per_atom": 32, "magnetic_order": "antiferromagnetic"}, "notes_on_the_results": {"notes": ["The gap of these bands, 0.74 eV, is well under HSE06's, 2.01, so their edges may be other states than the real ones, or have other shapes.", "The magnetic cell is twice as large as the crystal's primitive cell. That folds the bands, so the next band can be the same one, brought from another wavevector.", "The remaining notes are on the crystal's structure and ground state.", "Without a U, the gap in r²SCAN of a compound with moments on an open d shell can be several times too narrow."]}, "run_times": {"this_property": ["r²SCAN single point with band energies, 5 runs (18 atoms, 144 k-points, spin-polarised): from 81 s (bands at 98 k-points) to 2.4 min (bands at 320 k-points) on 16 vCPUs (Intel Xeon), summing to 10 min.", "BoltzTraP2, band interpolation and Boltzmann transport (18 atoms, 6 bands, 619 irreducible k-points): 7 s on 4 vCPUs (Intel Xeon).", "Together these used 2.7 vCPU-hours."]}}